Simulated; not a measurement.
{"formula": "BaRuZn2In", "space_group": "P4/mmm", "property": "Bader charges", "method": {"name": "r²SCAN, with Bader's analysis of the density", "program": "our DFT code", "known_error": "In our tests on over 100 crystals, our DFT code's and VASP's mean charges of an element differed by 0.01 e in the median, and by about 0.3 e at most, in perchlorates, where our DFT code's match a calculation with all the electrons."}, "notes": ["A Bader charge is not an oxidation state: in a salt it's usually smaller, and in an alloy it also counts how the atoms share the space.", "Our own script averages the atoms' charges, and gives any maximum of the density on a bond between two like atoms of a non-metal or metalloid to those atoms.", "Electrons between the atoms, as in an electride, count as an atom's unless the density has a maximum there."], "values": {"mean_charges_e": {"Ba": 1.28, "Ru": -0.97, "Zn": -0.11, "In": -0.1}, "mean_basin_volumes_Å3": {"Ba": 28.3, "Ru": 23.6, "Zn": 22.3, "In": 27.7}}, "structure": {"cell": {"a": 4.946, "c": 5.081}, "sites": [["Ba", "1a", 0, 0, 0], ["Ru", "1d", 0.5, 0.5, 0.5], ["Zn", "2e", 0, 0.5, 0.5], ["In", "1c", 0.5, 0.5, 0]], "relaxed_in": "r²SCAN", "starting_structure": "a calculated one from the Alexandria database"}, "ground_state": {"method": "r²SCAN", "program": "our DFT code", "energy_above_hull_meV_per_atom": 88, "magnetic_order": "none"}, "run_times": {"this_property": ["Our DFT code, r²SCAN single point with Bader charges (5 atoms, 686 k-points): 17 s on 4 vCPUs (Intel Xeon)."]}}